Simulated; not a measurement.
{"series": "dissociative adsorption, as the crystal changes (reaction: AsH₃(g) → AsH₂* + H*; face: (001)-2×1; cover of the other sites: none; strain: that of growth on Ge; at the two atoms of one dimer (bare Ge and bare Ge))", "what_changes": "the crystal", "about": "These values are gathered from the members' own records, and the series may have further members that aren't given here. A pair of members is compared in the methods that have both. The methods disagree on it if two put it in opposite orders, each by more than any stated margin, and it's otherwise too close to tell if one is within that margin. Signs are counted likewise. A percentage is null where the mean size is within the margin. Agreement between methods doesn't show that they're right.", "quantities": [{"quantity": "the barrier from the lowest earlier minimum on the surface to the saddle, in eV", "methods_and_checks": ["Plane-wave PAW DFT on slabs in the DFT code, with no zero-point terms. A learned potential proposed the structures, r²SCAN+rVV10 converged them, and any other method is a single point on those. This sort of step missed our check against measurements. Against 3 measured activation energies of hydrides' and HCl's sticking on Si(001) and Ge(001), with zero-point terms added and the lowest of our mechanisms for each, r²SCAN+rVV10 was off by 0.33 eV on average (98% of their mean size), and too low in each. On the same structures the error was 0.26 eV (77%) in HSE06-D3(BJ), 0.21 eV (62%) in rev-vdW-DF2, 0.19 eV (57%) in RPBE. An apparent activation energy of sticking is only a rough measure of the saddle's energy from the gas. RPBE has no dispersion term, so can put a state that dispersion binds, as it does a large adsorbed molecule, far too high. The methods' agreement is therefore also counted without it."], "members": [{"member": "Ge", "r²SCAN+rVV10": 0.7, "HSE06-D3(BJ)": 0.8, "rev-vdW-DF2": 0.72, "RPBE": 0.72}, {"member": "Ge₀.₈₇₅Sn₀.₁₂₅", "r²SCAN+rVV10": 0.71, "HSE06-D3(BJ)": 0.8, "rev-vdW-DF2": 0.74, "RPBE": 0.74}], "agreement": {"margin": 0.03, "all methods but RPBE": {"on_each_member's_sign": {"agree": 2, "disagree": 0}, "on_each_pair's_order": {"agree": 0, "disagree": 0, "too_close_to_tell": 1}}, "all methods": {"on_each_member's_sign": {"agree": 2, "disagree": 0}, "on_each_pair's_order": {"agree": 0, "disagree": 0, "too_close_to_tell": 1}}, "HSE06-D3(BJ) against r²SCAN+rVV10": {"on_each_member's_sign": {"agree": 2, "disagree": 0}, "on_each_pair's_order": {"agree": 0, "disagree": 0, "too_close_to_tell": 1}, "mean_difference": 0.095, "mean_absolute_difference_as_percent_of_the_mean_size": 13.5, "mean_absolute_difference_in_changes_between_members_as_percent_of_their_mean_size": null}, "rev-vdW-DF2 against r²SCAN+rVV10": {"on_each_member's_sign": {"agree": 2, "disagree": 0}, "on_each_pair's_order": {"agree": 0, "disagree": 0, "too_close_to_tell": 1}, "mean_difference": 0.025, "mean_absolute_difference_as_percent_of_the_mean_size": 3.5, "mean_absolute_difference_in_changes_between_members_as_percent_of_their_mean_size": null}, "RPBE against r²SCAN+rVV10": {"on_each_member's_sign": {"agree": 2, "disagree": 0}, "on_each_pair's_order": {"agree": 0, "disagree": 0, "too_close_to_tell": 1}, "mean_difference": 0.025, "mean_absolute_difference_as_percent_of_the_mean_size": 3.5, "mean_absolute_difference_in_changes_between_members_as_percent_of_their_mean_size": null}}}, {"quantity": "the largest rise on the whole way from the reactants to the products, any desorption included, in eV", "methods_and_checks": ["Plane-wave PAW DFT on slabs in the DFT code, with no zero-point terms. A learned potential proposed the structures, r²SCAN+rVV10 converged them, and any other method is a single point on those. This sort of step missed our check against measurements. Against 3 measured activation energies of hydrides' and HCl's sticking on Si(001) and Ge(001), with zero-point terms added and the lowest of our mechanisms for each, r²SCAN+rVV10 was off by 0.33 eV on average (98% of their mean size), and too low in each. On the same structures the error was 0.26 eV (77%) in HSE06-D3(BJ), 0.21 eV (62%) in rev-vdW-DF2, 0.19 eV (57%) in RPBE. An apparent activation energy of sticking is only a rough measure of the saddle's energy from the gas. RPBE has no dispersion term, so can put a state that dispersion binds, as it does a large adsorbed molecule, far too high. The methods' agreement is therefore also counted without it."], "members": [{"member": "Ge", "r²SCAN+rVV10": 0.7, "HSE06-D3(BJ)": 0.8, "rev-vdW-DF2": 0.72, "RPBE": 0.72}, {"member": "Ge₀.₈₇₅Sn₀.₁₂₅", "r²SCAN+rVV10": 0.71, "HSE06-D3(BJ)": 0.8, "rev-vdW-DF2": 0.74, "RPBE": 0.74}], "agreement": {"margin": 0.03, "all methods but RPBE": {"on_each_member's_sign": {"agree": 2, "disagree": 0}, "on_each_pair's_order": {"agree": 0, "disagree": 0, "too_close_to_tell": 1}}, "all methods": {"on_each_member's_sign": {"agree": 2, "disagree": 0}, "on_each_pair's_order": {"agree": 0, "disagree": 0, "too_close_to_tell": 1}}, "HSE06-D3(BJ) against r²SCAN+rVV10": {"on_each_member's_sign": {"agree": 2, "disagree": 0}, "on_each_pair's_order": {"agree": 0, "disagree": 0, "too_close_to_tell": 1}, "mean_difference": 0.095, "mean_absolute_difference_as_percent_of_the_mean_size": 13.5, "mean_absolute_difference_in_changes_between_members_as_percent_of_their_mean_size": null}, "rev-vdW-DF2 against r²SCAN+rVV10": {"on_each_member's_sign": {"agree": 2, "disagree": 0}, "on_each_pair's_order": {"agree": 0, "disagree": 0, "too_close_to_tell": 1}, "mean_difference": 0.025, "mean_absolute_difference_as_percent_of_the_mean_size": 3.5, "mean_absolute_difference_in_changes_between_members_as_percent_of_their_mean_size": null}, "RPBE against r²SCAN+rVV10": {"on_each_member's_sign": {"agree": 2, "disagree": 0}, "on_each_pair's_order": {"agree": 0, "disagree": 0, "too_close_to_tell": 1}, "mean_difference": 0.025, "mean_absolute_difference_as_percent_of_the_mean_size": 3.5, "mean_absolute_difference_in_changes_between_members_as_percent_of_their_mean_size": null}}}, {"quantity": "the saddle's energy from the gas, in eV", "methods_and_checks": ["Plane-wave PAW DFT on slabs in the DFT code, with no zero-point terms. A learned potential proposed the structures, r²SCAN+rVV10 converged them, and any other method is a single point on those. This sort of step missed our check against measurements. Against 3 measured activation energies of hydrides' and HCl's sticking on Si(001) and Ge(001), with zero-point terms added and the lowest of our mechanisms for each, r²SCAN+rVV10 was off by 0.33 eV on average (98% of their mean size), and too low in each. On the same structures the error was 0.26 eV (77%) in HSE06-D3(BJ), 0.21 eV (62%) in rev-vdW-DF2, 0.19 eV (57%) in RPBE. An apparent activation energy of sticking is only a rough measure of the saddle's energy from the gas. RPBE has no dispersion term, so can put a state that dispersion binds, as it does a large adsorbed molecule, far too high. The methods' agreement is therefore also counted without it."], "members": [{"member": "Ge", "r²SCAN+rVV10": -0.12, "HSE06-D3(BJ)": -0.17, "rev-vdW-DF2": 0.1, "RPBE": 0.51}, {"member": "Ge₀.₈₇₅Sn₀.₁₂₅", "r²SCAN+rVV10": -0.08, "HSE06-D3(BJ)": -0.13, "rev-vdW-DF2": 0.15, "RPBE": 0.55}], "agreement": {"margin": 0.03, "all methods but RPBE": {"on_each_member's_sign": {"agree": 0, "disagree": 2}, "on_each_pair's_order": {"agree": 1, "disagree": 0}}, "all methods": {"on_each_member's_sign": {"agree": 0, "disagree": 2}, "on_each_pair's_order": {"agree": 1, "disagree": 0}}, "HSE06-D3(BJ) against r²SCAN+rVV10": {"on_each_member's_sign": {"agree": 2, "disagree": 0}, "on_each_pair's_order": {"agree": 1, "disagree": 0}, "mean_difference": -0.05, "mean_absolute_difference_as_percent_of_the_mean_size": 50.0, "mean_absolute_difference_in_changes_between_members_as_percent_of_their_mean_size": 0.0}, "rev-vdW-DF2 against r²SCAN+rVV10": {"on_each_member's_sign": {"agree": 0, "disagree": 2}, "on_each_pair's_order": {"agree": 1, "disagree": 0}, "mean_difference": 0.225, "mean_absolute_difference_as_percent_of_the_mean_size": 225.0, "mean_absolute_difference_in_changes_between_members_as_percent_of_their_mean_size": 25.0}, "RPBE against r²SCAN+rVV10": {"on_each_member's_sign": {"agree": 0, "disagree": 2}, "on_each_pair's_order": {"agree": 1, "disagree": 0}, "mean_difference": 0.63, "mean_absolute_difference_as_percent_of_the_mean_size": 630.0, "mean_absolute_difference_in_changes_between_members_as_percent_of_their_mean_size": 0.0}}}, {"quantity": "the adsorption energy, in eV", "methods_and_checks": ["Plane-wave PAW DFT on slabs in the DFT code, with no zero-point terms. A learned potential proposed the structures, r²SCAN+rVV10 converged them, and any other method is a single point on those. This sort of step missed our check against measurements. Against 3 measured activation energies of hydrides' and HCl's sticking on Si(001) and Ge(001), with zero-point terms added and the lowest of our mechanisms for each, r²SCAN+rVV10 was off by 0.33 eV on average (98% of their mean size), and too low in each. On the same structures the error was 0.26 eV (77%) in HSE06-D3(BJ), 0.21 eV (62%) in rev-vdW-DF2, 0.19 eV (57%) in RPBE. An apparent activation energy of sticking is only a rough measure of the saddle's energy from the gas. RPBE has no dispersion term, so can put a state that dispersion binds, as it does a large adsorbed molecule, far too high. The methods' agreement is therefore also counted without it."], "members": [{"member": "Ge", "r²SCAN+rVV10": -0.82, "HSE06-D3(BJ)": -0.97, "rev-vdW-DF2": -0.62, "RPBE": -0.2}, {"member": "Ge₀.₈₇₅Sn₀.₁₂₅", "r²SCAN+rVV10": -0.8, "HSE06-D3(BJ)": -0.93, "rev-vdW-DF2": -0.59, "RPBE": -0.19}], "agreement": {"margin": 0.03, "all methods but RPBE": {"on_each_member's_sign": {"agree": 2, "disagree": 0}, "on_each_pair's_order": {"agree": 0, "disagree": 0, "too_close_to_tell": 1}}, "all methods": {"on_each_member's_sign": {"agree": 2, "disagree": 0}, "on_each_pair's_order": {"agree": 0, "disagree": 0, "too_close_to_tell": 1}}, "HSE06-D3(BJ) against r²SCAN+rVV10": {"on_each_member's_sign": {"agree": 2, "disagree": 0}, "on_each_pair's_order": {"agree": 0, "disagree": 0, "too_close_to_tell": 1}, "mean_difference": -0.14, "mean_absolute_difference_as_percent_of_the_mean_size": 17.3, "mean_absolute_difference_in_changes_between_members_as_percent_of_their_mean_size": null}, "rev-vdW-DF2 against r²SCAN+rVV10": {"on_each_member's_sign": {"agree": 2, "disagree": 0}, "on_each_pair's_order": {"agree": 0, "disagree": 0, "too_close_to_tell": 1}, "mean_difference": 0.205, "mean_absolute_difference_as_percent_of_the_mean_size": 25.3, "mean_absolute_difference_in_changes_between_members_as_percent_of_their_mean_size": null}, "RPBE against r²SCAN+rVV10": {"on_each_member's_sign": {"agree": 2, "disagree": 0}, "on_each_pair's_order": {"agree": 0, "disagree": 0, "too_close_to_tell": 1}, "mean_difference": 0.615, "mean_absolute_difference_as_percent_of_the_mean_size": 75.9, "mean_absolute_difference_in_changes_between_members_as_percent_of_their_mean_size": null}}}, {"quantity": "the reaction energy, in eV", "methods_and_checks": ["Plane-wave PAW DFT on slabs in the DFT code, with no zero-point terms. A learned potential proposed the structures, r²SCAN+rVV10 converged them, and any other method is a single point on those. This sort of step missed our check against measurements. Against 3 measured activation energies of hydrides' and HCl's sticking on Si(001) and Ge(001), with zero-point terms added and the lowest of our mechanisms for each, r²SCAN+rVV10 was off by 0.33 eV on average (98% of their mean size), and too low in each. On the same structures the error was 0.26 eV (77%) in HSE06-D3(BJ), 0.21 eV (62%) in rev-vdW-DF2, 0.19 eV (57%) in RPBE. An apparent activation energy of sticking is only a rough measure of the saddle's energy from the gas. RPBE has no dispersion term, so can put a state that dispersion binds, as it does a large adsorbed molecule, far too high. The methods' agreement is therefore also counted without it."], "members": [{"member": "Ge", "r²SCAN+rVV10": -1.76, "HSE06-D3(BJ)": -1.83, "rev-vdW-DF2": -1.39, "RPBE": -1.01}, {"member": "Ge₀.₈₇₅Sn₀.₁₂₅", "r²SCAN+rVV10": -1.73, "HSE06-D3(BJ)": -1.79, "rev-vdW-DF2": -1.35, "RPBE": -0.99}], "agreement": {"margin": 0.03, "all methods but RPBE": {"on_each_member's_sign": {"agree": 2, "disagree": 0}, "on_each_pair's_order": {"agree": 0, "disagree": 0, "too_close_to_tell": 1}}, "all methods": {"on_each_member's_sign": {"agree": 2, "disagree": 0}, "on_each_pair's_order": {"agree": 0, "disagree": 0, "too_close_to_tell": 1}}, "HSE06-D3(BJ) against r²SCAN+rVV10": {"on_each_member's_sign": {"agree": 2, "disagree": 0}, "on_each_pair's_order": {"agree": 0, "disagree": 0, "too_close_to_tell": 1}, "mean_difference": -0.065, "mean_absolute_difference_as_percent_of_the_mean_size": 3.7, "mean_absolute_difference_in_changes_between_members_as_percent_of_their_mean_size": 33.3}, "rev-vdW-DF2 against r²SCAN+rVV10": {"on_each_member's_sign": {"agree": 2, "disagree": 0}, "on_each_pair's_order": {"agree": 0, "disagree": 0, "too_close_to_tell": 1}, "mean_difference": 0.375, "mean_absolute_difference_as_percent_of_the_mean_size": 21.5, "mean_absolute_difference_in_changes_between_members_as_percent_of_their_mean_size": 33.3}, "RPBE against r²SCAN+rVV10": {"on_each_member's_sign": {"agree": 2, "disagree": 0}, "on_each_pair's_order": {"agree": 0, "disagree": 0, "too_close_to_tell": 1}, "mean_difference": 0.745, "mean_absolute_difference_as_percent_of_the_mean_size": 42.7, "mean_absolute_difference_in_changes_between_members_as_percent_of_their_mean_size": 33.3}}}]}